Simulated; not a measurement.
{"title": "Selective deposition: binding and first reactions of Hf(OtBu)₄ [tetrakis(tert-butoxo)hafnium] on bare W(110)", "notation": "A star marks what is bound to the surface. OtBu is tert-butoxo.", "series": [{"series": "Selective deposition: Hf(OtBu)₄ [tetrakis(tert-butoxo)hafnium] on each surface", "what_changes": "the surface"}, {"series": "Selective deposition: each precursor on bare W(110)", "what_changes": "the precursor"}], "method": {"slab": "The slab was cut from the bulk crystal, with 4 atomic layers. The lowest 2 are held at the bulk's places. Its pattern was then repeated in a wider cell. For this record DFT relaxed all but the 42 held atoms of the slab's 84 (W₈₄), in a periodic cell of 12.94 by 12.94 Å at 118° (1.48 nm²) that is 30 Å high.", "dft": "Plane-wave PAW DFT, with a cutoff of 540 eV (around which the plane waves fade out), a 3×3 mesh of k-points shifted from Γ by 0.5 and 0.5 of a step, Gaussian smearing of 0.2 eV and a dipole correction. Each gas is one molecule in a box, at the same cutoff. Structures were converged on r²SCAN+rVV10's own forces, to 0.03 eV/Å unless a doubt says otherwise, by our optimiser, in which a learned potential only chooses the next point. Each energy is then a single point with a search for lower electronic states, magnetic ones included. The values in optB88-vdW, rev-vdW-DF2 and RPBE are such single points on r²SCAN+rVV10's structures, and not those methods' own minima or saddles. RPBE has no dispersion term, so can put a state that dispersion binds, as it does a large adsorbed molecule, far too high.", "search_for_poses": "Poses of the whole molecule were proposed by the learned potential PET-MAD-S 1.6.0 and another learned potential, from 240 starts and by brief heating. DFT relaxed 6 of the lowest. The bound state is the lowest that stayed whole, of those and of the reactions' own starts, and a lower one may exist.", "search_for_reactions": "The sorts of reaction were chosen by rule, from the molecule's groups and the face's sites. Each was searched with the potential PET-MAD (PET-MAD-S 1.6, learned from r²SCAN without spin), with D3(BJ) added, from many docked starts at a few sites of each kind and from the lowest poses, by climbing from half-made bonds and by driving them. DFT followed the likeliest paths of the likeliest sorts, going by their tops and by how firmly their products are held. A product is its own path's, and a lower one may lie at another site. A saddle has a negative curvature in DFT, and was followed down on both sides. No barrier was searched for between the gas, the bound state and a path's own start. A lower path, or another reaction altogether, may exist.", "warnings": "The optimiser's points go through the program's interface for dynamics, which can warn of a trajectory's energy whenever the search jumps to an unrelated structure. A real change of electronic state at a given structure shows against its single point, and is then listed as a doubt.", "states": "All of these are r²SCAN+rVV10's, unless a key names another method. An atom's number is its place in the cell, and a bonded neighbour is any atom within about 1.3 times the sum of the covalent radii, which at a saddle can be a mere contact. Energies count from the surface before the step, with any arriving gas far away. An imaginary wavenumber is from DFT's curvature along a direction that the optimiser's model gave, so its size is a lower limit. Where a molecule has no bound empty level, its LUMO is a state of its box. A d band's centre is taken from 10 eV below the Fermi level to 5 eV above. The dipole is the whole cell's, and is positive where its positive end is on top. Lists of vibrations hold the other atoms still, and so can give a smaller imaginary one. Positions are those of the molecule and the atoms that hold it, with the vacuum along +z."}, "known_errors": ["This method's transition states missed our check against measurements: r²SCAN+rVV10 put 18 of 19, mostly of small molecules on silicon and metals, lower against the gas than experiments do, and was off by 0.38 eV on average (76% of their mean size, or 3.7 decades in a rate at 250 °C), and rev-vdW-DF2 by 0.30 eV (59%). A second check judged r²SCAN+rVV10's mean errors by pass marks that we fixed beforehand. Its measurements are mostly of small molecules, and its desorptions mostly of weakly bound ones, near 200 K. The 55 free-energy barriers to desorption from metals were 22% off, mostly too high, which passes, but is no better than guessing one value for all (rev-vdW-DF2 was 30% off, mostly too low, and misses). Without Au and Ag r²SCAN+rVV10's error is 32%, which would miss. The 31 on bare oxides and graphite were 18% off, which passes (rev-vdW-DF2 was 29% off, and misses). The 20 prefactors of desorption were 1.5 decades off, mostly too high, which only just passes, but is no better than guessing one value for all. The 16 free-energy barriers to a first reaction on metals were 26% off, mostly too low, which misses (rev-vdW-DF2 was 26% off, mostly too low, and misses). The 14 free-energy barriers to a layer's decomposition on metals were 51% off, mostly too high, which misses, and is no better than guessing one value for all (rev-vdW-DF2 was 50% off, and misses). The worst was four times too high, in a perfect layer that left its fragments no free site, and 3 more layers gave no value. The 10 chances that a precursor reacts at a collision were 4.2 decades off, too high in 8, which misses, and is no better than guessing one value for all (rev-vdW-DF2 was 4.0 decades off, too high in 8, and misses). About half of those references are our estimates from the dose that saturates a face, whereas the calculation is for its best site. The 12 chances that H₂ or CH₄ reacts at a collision with a metal were 1.6 decades off, too high in 12, which passes (rev-vdW-DF2 was 1.0 decades off, too high in 10, and passes). The 43 full layers' densities were 27% off, which misses. On metals the outcome was right for 42 of 43 molecules that react on heating, and 18 of 27 that leave whole, which misses. Another 5 of its slowest cases hadn't ended. No rate was checked for a precursor of Mo, Ru or Hf, on a native oxide, or for any precursor on a layer.", "In r²SCAN+rVV10, 39 bound states moved by 0.02 eV on average (1% of the binding), and by 0.2 eV at most. The tops of 34 fastest reactions moved by 0.11 eV (11% of the barrier): four were lower by 0.1 to 0.5 eV, and three were higher, the worst by 0.8 and 1.2 eV. Once a slower reaction's top fell by 0.5 eV, which made it the fastest. Both searches share their potentials and their rules for sites, so they can miss the same path.", "Outside the rates, energies are electronic ones, extrapolated to no smearing, with no zero-point, thermal or entropy terms and no spin–orbit coupling. They hold for this slab and coverage, and the slab's size wasn't varied for this case.", "The face is one ideal slab, without steps, defects or impurities other than any that its description names, and it carries one such molecule in each cell.", "These are calculated steps on ideal slabs, and no forecast of whether or where a film grows, even where the methods agree. A rule that we built on such steps called 22 of 50 published cases of selective deposition rightly (44%), where always saying “no selectivity” gets 25."], "binding": {"value": {"quantity": "adsorption energy, which is negative where it binds. With its sign turned it's the barrier to desorption, if none lies in the way of adsorption", "eV": {"r²SCAN+rVV10": -3.39, "optB88-vdW": -2.88, "rev-vdW-DF2": -2.69, "RPBE": 1.72}, "agreement": "The slab's 3 methods with dispersion agree on the sign, and span 0.70 eV, or 21% of r²SCAN+rVV10's value. RPBE, without dispersion, has the opposite sign to r²SCAN+rVV10."}, "relaxed_poses_above_the_lowest_in_r²SCAN+rVV10_eV": "0.00, 0.00, 0.57, 2.08, 2.08, 2.08. These are the relaxations' own energies, before any search for a lower magnetic state.", "held_by": "4 bonds between its Hf and the face's W and 3 bonds between its O and the face's W", "shortest_distances_Å": {"its Hf to the face's W": 2.77, "its O to the face's W": 2.11}, "its_most_stretched_bond": "Hf–O, by 15%", "states": {"the surface alone": {"bonded_neighbours_Å": {"W69": "10 W at 2.68 to 3.16", "W73": "10 W at 2.68 to 3.16"}, "bader_charges_e": {"W69": -0.06, "W73": -0.06}, "work_function_eV": 4.99, "d_band_centres_from_the_fermi_level_eV": {"W69": -0.19, "W73": -0.19}, "dipole_e_Å": 0.07}, "the free molecule": {"bonded_neighbours_Å": {"Hf85": "O90 1.92, O132 1.92, O104 1.92, O118 1.92", "O132": "C129 1.41, Hf85 1.92"}, "bader_charges_e": {"Hf85": 2.64, "O132": -1.27}, "homo_lumo_gap_eV": {"r²SCAN+rVV10": 5.77}}, "the bound molecule": {"bonded_neighbours_Å": {"W69": "10 W at 2.66 to 3.32, Hf85 2.77", "W73": "O132 2.11, 10 W at 2.73 to 3.32, Hf85 3.07", "Hf85": "O104 1.94, O132 2.14, O118 2.17, O90 2.20, W69 2.77, W73 3.07, W74 3.16, W68 3.17", "O132": "C129 1.45, W73 2.11, Hf85 2.14"}, "bader_charges_e": {"W69": -0.28, "W73": 0.28, "Hf85": 2.15, "O132": -1.21, "sum over the atoms from the gas": -0.73}, "work_function_eV": 3.17, "dipole_e_Å": 1.57}}, "vibrations": {"method": "r²SCAN+rVV10, harmonic, with imaginary wavenumbers written as negative", "moving_atoms": "C16H36HfO4", "zero_point_energy_less_the_reactants_eV": -0.06, "wavenumbers_per_cm": [3177, 3171, 3153, 3141, 3141, 3132, 3127, 3116, 3106, 3106, 3104, 3100, 3094, 3092, 3085, 3075, 3068, 3060, 3054, 3054, 3047, 3046, 3040, 3038, 3032, 3020, 3005, 2993, 2992, 2988, 2916, 2884, 2836, 2765, 2757, 2701, 1518, 1506, 1502, 1495, 1491, 1489, 1487, 1486, 1483, 1479, 1475, 1470, 1468, 1466, 1465, 1453, 1453, 1452, 1443, 1436, 1429, 1419, 1417, 1412, 1399, 1395, 1391, 1387, 1371, 1369, 1368, 1353, 1340, 1330, 1324, 1314, 1250, 1245, 1245, 1239, 1234, 1227, 1226, 1222, 1186, 1156, 1153, 1147, 1039, 1035, 1035, 1033, 1024, 1007, 994, 991, 990, 947, 932, 918, 917, 915, 907, 906, 902, 901, 893, 883, 881, 870, 861, 858, 788, 774, 764, 761, 548, 524, 519, 509, 497, 491, 490, 477, 470, 467, 461, 458, 416, 405, 404, 388, 385, 377, 370, 364, 357, 345, 343, 314, 302, 294, 272, 265, 259, 258, 240, 235, 229, 220, 212, 207, 202, 191, 187, 183, 167, 161, 151, 148, 144, 138, 126, 121, 116, 103, 98, 94, 89, 79, 71, 59, 51, 46, 34]}, "positions_Å": "W68 5.01 2.22 12.84; W69 4.78 4.95 12.60; W73 7.61 3.23 12.79; W74 7.31 6.01 12.84; W84 2.51 1.10 12.66; Hf85 5.87 4.31 15.07; C86 7.02 8.29 15.67; C87 7.78 6.98 15.90; C88 7.51 6.49 17.32; C89 9.27 7.23 15.71; O90 7.30 5.97 14.97; H91 7.15 8.97 16.52; H92 7.45 8.86 14.82; H93 5.96 8.12 15.51; H94 7.81 7.25 18.04; H95 8.08 5.59 17.53; H96 6.45 6.28 17.45; H97 9.65 7.87 16.51; H98 9.45 7.81 14.78; H99 9.86 6.32 15.69; C100 3.66 7.23 16.73; C101 3.61 5.74 17.06; C102 2.29 5.16 16.55; C103 3.74 5.54 18.57; O104 4.69 5.08 16.41; H105 3.65 7.37 15.64; H106 2.79 7.74 17.15; H107 4.56 7.68 17.14; H108 1.44 5.69 16.98; H109 2.24 5.25 15.46; H110 2.19 4.10 16.81; H111 3.69 4.48 18.83; H112 4.70 5.93 18.92; H113 2.94 6.06 19.09; C114 2.88 1.23 15.57; C115 4.34 1.43 15.94; C116 4.37 2.05 17.33; C117 5.08 0.10 15.94; O118 4.98 2.33 14.99; H119 2.33 0.74 16.38; H120 2.39 2.19 15.36; H121 2.78 0.51 14.72; H122 3.78 2.96 17.34; H123 5.38 2.30 17.65; H124 3.96 1.35 18.05; H125 6.15 0.23 16.07; H126 4.70 -0.55 16.74; H127 4.91 -0.45 15.00; C128 9.78 3.70 16.03; C129 8.63 2.71 15.90; C130 7.89 2.61 17.23; C131 9.17 1.34 15.55; O132 7.68 3.18 14.90; H133 10.25 3.88 15.05; H134 9.43 4.64 16.44; H135 10.55 3.29 16.68; H136 8.60 2.47 18.04; H137 7.21 1.76 17.21; H138 7.32 3.52 17.44; H139 9.60 0.87 16.44; H140 10.02 1.38 14.84; H141 8.39 0.67 15.17"}, "reactions": [{"sort": "scission of one of its C–H bonds", "equation": "Hf(OtBu)₄ → C₁₆H₃₅HfO₄* + H*, by C–H scission", "reacting_bonds": {"where_the_path's_search_began": "at a C bonded to one C and three H, over one W atom", "bonds_to_break": ["C100–H105"], "pairs_that_the_search_drew_together": ["H105–W68", "C100–W68"]}, "outcome": "One saddle was found on the path.", "values": [{"quantity": "barrier, from the bound molecule to the highest saddle", "eV": {"r²SCAN+rVV10": 0.48, "optB88-vdW": 0.53, "rev-vdW-DF2": 0.46, "RPBE": 0.51}, "agreement": "The slab's 3 methods with dispersion span 0.07 eV, or 15% of r²SCAN+rVV10's value."}, {"quantity": "energy of the highest saddle, from the reactants apart", "eV": {"r²SCAN+rVV10": -2.91, "optB88-vdW": -2.36, "rev-vdW-DF2": -2.23, "RPBE": 2.23}, "agreement": "The slab's 3 methods with dispersion agree on the sign, and span 0.68 eV, or 23% of r²SCAN+rVV10's value. RPBE, without dispersion, has the opposite sign to r²SCAN+rVV10."}, {"quantity": "reaction energy with all the products on the surface, from the reactants apart", "eV": {"r²SCAN+rVV10": -4.15, "optB88-vdW": -3.38, "rev-vdW-DF2": -3.29, "RPBE": 1.35}, "agreement": "The slab's 3 methods with dispersion agree on the sign, and span 0.86 eV, or 21% of r²SCAN+rVV10's value. RPBE, without dispersion, has the opposite sign to r²SCAN+rVV10."}], "states": [{"state": "the path's start", "is": "a minimum", "energy_eV": -3.39, "lengths_Å": {"C100–H105": 1.12, "H105–W68": 2.15, "C100–W68": 2.91}, "bonded_neighbours_Å": {"W68": "H105 2.15, 10 W at 2.69 to 3.17", "C100": "H107 1.09, H106 1.09, H105 1.12, C101 1.52", "H105": "C100 1.12, W68 2.15"}, "bader_charges_e": {"W68": 0.03, "C100": -0.02, "H105": -0.06, "sum over the atoms from the gas": -0.74}, "work_function_eV": 3.17, "dipole_e_Å": 1.57, "other_bonds_since_the_reactants": "W73–Hf85, W73–O104, W74–Hf85, W77–Hf85, W77–O132, W78–Hf85 and W78–O118 formed"}, {"state": "the saddle", "is": "a saddle", "energy_eV": -2.91, "lengths_Å": {"C100–H105": 1.47, "H105–W68": 1.83, "C100–W68": 2.39}, "imaginary_wavenumber_per_cm": 1180, "bonded_neighbours_Å": {"W68": "H105 1.83, C100 2.39, 10 W at 2.72 to 3.18", "C100": "H106 1.09, H107 1.09, C101 1.53, W68 2.39", "H105": "W68 1.83"}, "bader_charges_e": {"W68": 0.25, "C100": -0.25, "H105": -0.13, "sum over the atoms from the gas": -1.03}, "work_function_eV": 3.23, "dipole_e_Å": 1.52, "other_bonds_since_the_reactants": "W73–Hf85, W73–O104, W74–Hf85, W77–Hf85, W77–O132, W78–Hf85 and W78–O118 formed"}, {"state": "the path's end", "is": "a minimum", "energy_eV": -4.15, "lengths_Å": {"C100–H105": 2.83, "H105–W68": 1.98, "C100–W68": 2.23}, "bonded_neighbours_Å": {"W68": "H105 1.98, C100 2.23, 10 W at 2.69 to 3.22", "C100": "H106 1.10, H107 1.14, C101 1.54, W68 2.23, W69 2.57", "H105": "W67 1.87, W68 1.98, W72 2.05"}, "bader_charges_e": {"W68": 0.41, "C100": -0.4, "H105": -0.49, "sum over the atoms from the gas": -1.64}, "work_function_eV": 3.26, "dipole_e_Å": 1.49, "other_bonds_since_the_reactants": "W66–H122, W67–H105, W69–C100, W69–H107, W72–H105, W73–Hf85, W73–O104, W74–Hf85 and 4 more formed"}], "vibrations_at_its_top": {"method": "r²SCAN+rVV10, harmonic, with imaginary wavenumbers written as negative", "moving_atoms": "C16H36HfO4W", "zero_point_energy_less_the_reactants_eV": -0.22, "wavenumbers_per_cm": [3162, 3145, 3143, 3138, 3130, 3125, 3111, 3107, 3107, 3106, 3100, 3094, 3091, 3089, 3077, 3067, 3063, 3057, 3056, 3049, 3046, 3041, 3038, 3030, 3019, 3018, 2997, 2991, 2989, 2977, 2931, 2914, 2875, 2784, 2758, 1757, 1508, 1501, 1496, 1492, 1488, 1486, 1484, 1480, 1478, 1474, 1470, 1468, 1465, 1461, 1459, 1457, 1451, 1449, 1441, 1428, 1420, 1413, 1401, 1398, 1392, 1388, 1384, 1371, 1367, 1367, 1351, 1348, 1342, 1325, 1247, 1247, 1242, 1242, 1235, 1234, 1227, 1200, 1188, 1172, 1157, 1151, 1093, 1045, 1039, 1035, 1034, 1023, 1011, 998, 992, 986, 946, 944, 927, 917, 915, 909, 906, 905, 904, 885, 885, 870, 861, 858, 789, 777, 774, 763, 745, 595, 552, 526, 520, 517, 491, 483, 479, 474, 469, 467, 456, 448, 412, 402, 390, 384, 376, 369, 367, 352, 336, 314, 301, 296, 282, 279, 273, 260, 257, 251, 244, 230, 229, 219, 213, 203, 198, 194, 181, 175, 165, 158, 149, 143, 142, 136, 135, 128, 125, 118, 117, 108, 102, 96, 91, 89, 69, 60, 47, 44, 36, -1185]}, "positions_Å": {"the saddle": "W68 5.04 2.17 12.75; W73 7.53 3.32 12.81; W77 10.11 4.33 12.80; W78 9.81 7.10 12.84; Hf85 8.31 5.39 15.07; C86 6.27 8.32 16.87; C87 6.09 6.82 17.09; C88 4.75 6.40 16.49; C89 6.16 6.50 18.58; O90 7.15 6.13 16.43; H91 5.45 8.88 17.32; H92 7.20 8.67 17.32; H93 6.29 8.55 15.80; H94 4.74 6.60 15.42; H95 3.93 6.96 16.95; H96 4.56 5.34 16.64; H97 6.03 5.43 18.74; H98 5.38 7.03 19.12; H99 7.13 6.79 18.98; C100 5.34 2.19 15.12; C101 6.71 2.44 15.75; C102 7.51 1.15 15.89; C103 6.47 3.02 17.14; O104 7.46 3.39 14.95; H105 5.55 1.11 14.15; H106 4.77 1.50 15.75; H107 4.76 3.12 15.12; H108 6.89 0.35 16.30; H109 7.90 0.80 14.92; H110 8.38 1.28 16.53; H111 7.40 3.27 17.66; H112 5.88 3.93 17.07; H113 5.93 2.30 17.75; C114 9.62 9.35 15.73; C115 10.31 8.01 15.91; C116 11.81 8.16 15.69; C117 10.06 7.49 17.32; O118 9.76 7.05 14.96; H119 8.54 9.25 15.63; H120 9.84 10.02 16.57; H121 10.03 9.90 14.85; H122 12.02 8.79 14.81; H123 12.31 7.20 15.59; H124 12.27 8.70 16.53; H125 10.34 8.25 18.05; H126 9.00 7.25 17.46; H127 10.66 6.60 17.52; C128 10.10 3.74 17.24; C129 10.91 3.67 15.95; C130 11.19 2.21 15.63; C131 12.22 4.43 16.11; O132 10.12 4.28 14.90; H133 10.72 3.46 18.09; H134 9.71 4.74 17.42; H135 9.26 3.05 17.18; H136 11.45 1.65 16.53; H137 12.03 2.08 14.93; H138 10.30 1.73 15.20; H139 12.88 3.90 16.80; H140 12.04 5.43 16.49; H141 12.75 4.49 15.15", "the path's end": "W66 12.38 8.19 12.65; W67 5.21 -0.54 12.61; W68 4.99 2.22 12.73; W69 4.84 4.90 12.73; W72 7.74 0.56 12.63; W73 7.55 3.35 12.78; W77 10.09 4.36 12.80; W78 9.84 7.13 12.81; Hf85 8.30 5.60 15.07; C86 6.73 8.84 16.95; C87 6.28 7.39 17.05; C88 4.89 7.28 16.43; C89 6.25 6.97 18.52; O90 7.20 6.55 16.36; H91 6.00 9.50 17.43; H92 7.70 8.99 17.43; H93 6.79 9.14 15.90; H94 4.94 7.59 15.38; H95 4.19 7.95 16.94; H96 4.49 6.27 16.46; H97 5.90 5.94 18.64; H98 5.60 7.62 19.10; H99 7.26 7.03 18.95; C100 5.06 3.26 14.70; C101 6.28 3.07 15.64; C102 6.60 1.61 15.99; C103 5.98 3.78 16.96; O104 7.44 3.63 14.98; H105 5.99 0.79 13.66; H106 4.17 2.85 15.19; H107 4.84 4.38 14.78; H108 5.68 1.03 16.14; H109 7.18 1.12 15.21; H110 7.19 1.58 16.91; H111 6.85 3.77 17.63; H112 5.69 4.81 16.79; H113 5.17 3.26 17.46; C114 9.98 9.41 15.72; C115 10.52 7.99 15.86; C116 12.02 7.97 15.60; C117 10.28 7.46 17.27; O118 9.84 7.12 14.92; H119 8.89 9.42 15.70; H120 10.33 10.05 16.54; H121 10.38 9.89 14.81; H122 12.30 8.64 14.76; H123 12.39 6.96 15.43; H124 12.57 8.40 16.44; H125 10.65 8.18 18.01; H126 9.21 7.30 17.45; H127 10.82 6.52 17.42; C128 9.82 3.73 17.22; C129 10.59 3.49 15.93; C130 10.40 2.03 15.53; C131 12.06 3.83 16.11; O132 10.03 4.35 14.90; H133 10.30 3.20 18.05; H134 9.79 4.79 17.48; H135 8.80 3.35 17.13; H136 10.68 1.35 16.34; H137 11.11 1.76 14.71; H138 9.36 1.84 15.26; H139 12.52 3.17 16.84; H140 12.17 4.86 16.45; H141 12.60 3.73 15.16"}}, {"sort": "scission of its Hf–OtBu bond", "equation": "Hf(OtBu)₄ → Hf(OtBu)₃* + OtBu*", "reacting_bonds": {"where_the_path's_search_began": "with only the ligand brought to a W atom bonded to ten W", "bonds_to_break": ["Hf85–O90"], "pairs_that_the_search_drew_together": ["O90–W74"]}, "outcome": "One saddle was found on the path. The product has a lower form, which a learned potential found and DFT relaxed, and the way to it wasn't calculated. The reaction energy is that form's.", "doubts": ["Some of these results are doubtful; see the notes after them."], "values": [{"quantity": "barrier, from the bound molecule to the highest saddle", "eV": {"r²SCAN+rVV10": 0.48, "optB88-vdW": 0.46, "rev-vdW-DF2": 0.45, "RPBE": 0.26}, "agreement": "The slab's 3 methods with dispersion span 0.03 eV, or 6% of r²SCAN+rVV10's value."}, {"quantity": "energy of the highest saddle, from the reactants apart", "eV": {"r²SCAN+rVV10": -2.91, "optB88-vdW": -2.42, "rev-vdW-DF2": -2.24, "RPBE": 1.98}, "agreement": "The slab's 3 methods with dispersion agree on the sign, and span 0.67 eV, or 23% of r²SCAN+rVV10's value. RPBE, without dispersion, has the opposite sign to r²SCAN+rVV10."}, {"quantity": "reaction energy with all the products on the surface, from the reactants apart", "eV": {"r²SCAN+rVV10": -3.65, "optB88-vdW": -3.26, "rev-vdW-DF2": -3.01, "RPBE": 0.74}, "agreement": "The slab's 3 methods with dispersion agree on the sign, and span 0.64 eV, or 18% of r²SCAN+rVV10's value. RPBE, without dispersion, has the opposite sign to r²SCAN+rVV10."}], "states": [{"state": "the saddle", "is": "a saddle", "energy_eV": -2.91, "lengths_Å": {"Hf85–O90": 3.37, "O90–W74": 2.01}, "imaginary_wavenumber_per_cm": 122, "bonded_neighbours_Å": {"W74": "O90 2.01, 10 W at 2.73 to 3.27, Hf85 3.46", "Hf85": "O104 1.93, O118 2.02, O132 2.07, W69 2.78, W68 3.04, W73 3.09, W74 3.46", "O90": "C87 1.44, W74 2.01"}, "bader_charges_e": {"W74": 0.4, "Hf85": 2.08, "O90": -1.17, "sum over the atoms from the gas": -0.75}, "work_function_eV": 3.09, "dipole_e_Å": 1.63, "other_bonds_since_the_reactants": "W68–Hf85, W68–O118, W69–Hf85, W73–Hf85, W73–O132 and W79–H92 formed"}, {"state": "the settled product", "bonded_neighbours_Å": {"W74": "10 W at 2.68 to 3.22, Hf85 3.35", "Hf85": "O104 1.92, O132 1.92, O118 2.04, W73 3.02, W69 3.04, W68 3.14, W74 3.35", "O90": "C87 1.50, W83 2.15, W79 2.21, W78 2.23"}, "bader_charges_e": {"W74": -0.11, "Hf85": 2.23, "O90": -1.19}, "work_function_eV": 3.39, "dipole_e_Å": 1.38}], "notes_on_the_results": {"doubts": ["In the saddle the molecule comes within 3.0 Å of its periodic image, so the values are those of a crowded layer."]}}], "rates": {"about": "Rates are by transition-state theory, from each named method's energies on r²SCAN+rVV10's structures, with a value for each temperature. The spread is the range of the methods' logarithms. rev-vdW-DF2 and optB88-vdW are close kin, so their agreement shows little. Gases are ideal, with their translation, rigid rotation, symmetry number and spin. Calculated vibrations are r²SCAN+rVV10's harmonic ones, of the whole molecule and of the surface's light atoms that it engages. A small imaginary one counts as real, and any under 50 cm⁻¹ is raised to that. Estimated vibrations come from a rule of ours, which turns a gas's rigid motions into soft vibrations and is fitted to calculated ones, so their prefactors are only typical ones. On 919 calculated states, most of them outside that fit, it misses the free energy's thermal part by 12% on average (about 13-fold in a rate at 280 °C), and by far more with bulky ligands, so it's shifted to match a like calculated state where there is one. Every site is taken to cover 0.2 nm², to match the calculated one, to ignore its neighbours and to trap each molecule that strikes it while it's empty. Desorption follows from that by detailed balance. “At once” marks a constant over kT/h, about 10¹³ s⁻¹, where this theory fails and no spread is given. A reaction's rate is how fast an unreacted site is converted for good, if that were its only reaction. A product can fall back until its by-product leaves, or until a further step uses it up, which is assumed to take a second. Only the time that a site spends unreacted is counted, so a rate can exceed that step's. An H atom that splits off an arriving molecule on a metal is assumed not to return. The rate includes the wait for a molecule, so it can't exceed the collisions, and methods that all reach that limit may still differ on the barrier. Tunnelling, other conformers and a weakly bound molecule's free gliding are left out, so the spread isn't the whole error. These are single steps on an ideal face, and not rates of growth.", "celsius": [150, 250, 350, 450], "gas_pressure_Pa": 10, "log10_collisions_with_a_site_per_second": [4.1, 4.0, 4.0, 4.0], "the_whole_molecule": {"vibrations": "calculated", "entropy_of_adsorption_J_per_mol_K_at_250_C_and_1_bar": -316, "desorption": {"log10_prefactor_per_second_at_250_C": 24.3, "arrhenius_activation_energy_eV_at_250_C": {"r²SCAN+rVV10": 3.45, "rev-vdW-DF2": 2.75, "optB88-vdW": 2.94}, "log10_rate_constant_per_second": {"r²SCAN+rVV10": [-16.8, -8.9, -3.6, 0.2], "rev-vdW-DF2": [-8.4, -2.1, 2.1, 5.1], "optB88-vdW": [-10.8, -4.0, 0.5, 3.7], "spread": [8.4, 6.8, 5.7, 4.9]}}, "log10_share_of_sites_taken_if_it_did_not_react": {"r²SCAN+rVV10": [0.0, 0.0, 0.0, 0.0], "rev-vdW-DF2": [0.0, 0.0, 0.0, -1.2], "optB88-vdW": [0.0, 0.0, 0.0, -0.2], "spread": [0.0, 0.0, 0.0, 1.2]}}, "reactions": [{"equation": "Hf(OtBu)₄ → C₁₆H₃₅HfO₄* + H*, by C–H scission", "vibrations": "calculated", "over_its_transition_state_from_the_bound_molecule": {"log10_prefactor_per_second_at_250_C": 13.2, "arrhenius_activation_energy_eV_at_250_C": {"r²SCAN+rVV10": 0.36, "rev-vdW-DF2": 0.34, "optB88-vdW": 0.41}, "log10_rate_constant_per_second": {"r²SCAN+rVV10": [9.0, 9.8, 10.3, 10.8], "rev-vdW-DF2": [9.2, 10.0, 10.5, 10.9], "optB88-vdW": [8.4, 9.3, 10.0, 10.4], "spread": [0.8, 0.7, 0.5, 0.5]}}, "log10_reverse_rate_constant_per_second": {"r²SCAN+rVV10": [-0.4, 2.5, 4.4, 5.8], "rev-vdW-DF2": [1.7, 4.1, 5.8, 7.0], "optB88-vdW": [2.1, 4.5, 6.1, 7.3], "spread": [2.5, 2.0, 1.7, 1.5]}, "log10_chance_that_a_colliding_molecule_reacts_before_it_leaves": {"r²SCAN+rVV10": [0.0, 0.0, 0.0, 0.0], "rev-vdW-DF2": [0.0, 0.0, 0.0, 0.0], "optB88-vdW": [0.0, 0.0, 0.0, 0.0], "spread": [0.0, 0.0, 0.0, 0.0]}, "log10_rate_per_site_per_second_if_it_were_the_only_reaction": {"r²SCAN+rVV10": [4.1, 4.0, 4.0, 4.0], "rev-vdW-DF2": [4.1, 4.0, 4.0, 4.0], "optB88-vdW": [4.1, 4.0, 4.0, 4.0], "spread": [0.0, 0.0, 0.0, 0.0]}}, {"equation": "Hf(OtBu)₄ → Hf(OtBu)₃* + OtBu*", "note": "By r²SCAN+rVV10 at 150 °C its product mostly falls back, so its rate rests on the assumed further step, and would be higher if that is quicker, as when its parts move apart on the metal or one of them desorbs.", "vibrations": "calculated and estimated", "over_its_transition_state_from_the_bound_molecule": {"log10_prefactor_per_second_at_250_C": 13.3, "log10_rate_constant_per_second": {"r²SCAN+rVV10": [7.5, 8.6, 9.3, 9.9], "rev-vdW-DF2": [7.8, 8.9, 9.6, 10.1], "optB88-vdW": [7.7, 8.7, 9.5, 10.0], "spread": [0.3, 0.3, 0.3, 0.2]}}, "log10_rate_per_site_per_second_if_it_were_the_only_reaction": {"r²SCAN+rVV10": [2.9, 2.1, 1.6, 1.2], "rev-vdW-DF2": [3.5, 2.7, 2.1, 0.5], "optB88-vdW": [3.9, 3.2, 2.5, 1.8], "spread": [1.0, 1.1, 0.9, 1.3]}}]}, "run_times": ["placing of the adsorbate's starts, by geometry alone: 12 s on 4 vCPUs (AMD EPYC).", "relaxations with a learned potential, and not DFT, 2 runs (141 atoms): 2 to 43 s each on one shared H100.", "anneals by molecular dynamics, and relaxations with a learned potential, and not DFT, 3 runs (141 atoms): 56 to 73 s each on one shared H100.", "search for poses with the learned potential PET-MAD-S 1.6.0 and D3 (141 atoms): 2,575 s on 16 vCPUs (AMD EPYC).", "r²SCAN+rVV10 relaxation, with the learned potential PET-MAD choosing the steps, 9 runs (84 to 141 atoms): 105 to 1,101 s each on 32 vCPUs (AMD EPYC).", "r²SCAN+rVV10 single point, with a search for lower electronic states, 10 runs (84 to 141 atoms): 584 to 1,129 s each on 32 vCPUs (AMD EPYC, Intel Xeon).", "r²SCAN+rVV10 relaxation of a molecule in the DFT code, with the learned potential PET-MAD choosing the steps (57 atoms): 172 s on 16 vCPUs (AMD EPYC).", "r²SCAN+rVV10 single point of a molecule in the DFT code, with a search for lower electronic states (57 atoms): 72 s on 16 vCPUs (AMD EPYC).", "search for the step's paths with the learned potential PET-MAD and D3(BJ), 2 runs (141 atoms): 3,213 to 6,779 s each on 16 vCPUs (AMD EPYC).", "r²SCAN+rVV10 search for saddles and their ends in the DFT code, with the learned potential PET-MAD choosing the steps, 2 runs (141 atoms): 2,737 to 9,005 s each on 32 vCPUs (AMD EPYC, Intel Xeon).", "rev-vdW-DF2 single point of a molecule in the DFT code, with a search for lower electronic states (57 atoms): 38 s on 16 vCPUs (AMD EPYC).", "optB88-vdW single point of a molecule in the DFT code, with a search for lower electronic states (57 atoms): 37 s on 16 vCPUs (AMD EPYC).", "RPBE single point of a molecule in the DFT code, with a search for lower electronic states (57 atoms): 27 s on 16 vCPUs (AMD EPYC).", "rev-vdW-DF2 single point, with a search for lower electronic states, 3 runs (84 to 141 atoms): 445 to 598 s each on 32 vCPUs (AMD EPYC, Intel Xeon).", "optB88-vdW single point, with a search for lower electronic states, 3 runs (84 to 141 atoms): 397 to 670 s each on 32 vCPUs (AMD EPYC).", "RPBE single point, with a search for lower electronic states, 3 runs (84 to 141 atoms): 384 to 618 s each on 32 vCPUs (AMD EPYC, Intel Xeon).", "rev-vdW-DF2 single points on 3 structures in the DFT code, with a search for lower electronic states, 2 runs (141 atoms): 1,429 to 2,245 s each on 32 vCPUs (AMD EPYC, Intel Xeon).", "optB88-vdW single points on 3 structures in the DFT code, with a search for lower electronic states, 2 runs (141 atoms): 1,546 to 2,958 s each on 32 vCPUs (AMD EPYC, Intel Xeon).", "RPBE single points on 3 structures in the DFT code, with a search for lower electronic states, 2 runs (141 atoms): 1,492 to 1,584 s each on 32 vCPUs (AMD EPYC).", "r²SCAN+rVV10 force constants by finite differences in the DFT code, 21 runs (84 to 141 atoms): 320 to 7,211 s each on 32 vCPUs (AMD EPYC, Intel Xeon).", "r²SCAN+rVV10 force constants by finite differences in the DFT code, 2 runs (57 atoms): 1,674 to 1,790 s each on 16 vCPUs (AMD EPYC)."]}